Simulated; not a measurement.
{"formula": "TlUTeO6", "space_group": "Imma", "property": "magnetic ground state among collinear orders", "method": {"name": "r²SCAN", "program": "dft", "known_error": "On compounds of Ce, Yb and the actinides in our tests, it told rightly whether a magnet has a net moment or is an antiferromagnet in 29 of 41, and gave moments to 30 of 43 that have no magnetic order. Its competing phases and elements may have used any of our builds. Put on one zero, their energies agreed within 0.13 meV per atom in nine of ten, but about one magnetic run in fifty ended in another state."}, "notes": ["The moments are spins alone, and a site's is that within a sphere whose radius is about 0.4 of its atom's shortest bond.", "The values with spin–orbit coupling rest on a further run, with no atom moved and the spins started along c. All the others leave it out. A small change in an actinide's spin doesn't show that the coupling matters little.", "A partly filled 5f shell has several states in r²SCAN, and a calculation can end in one that is up to 0.1 eV per atom above the lowest, with another gap and another ranking of the magnetic orders.", "The moments on uranium are the spins alone, without the orbital moment, which opposes the spin and is usually as large or larger. The real moments on uranium, and their order, may be quite different, or they may vanish.", "r²SCAN puts the filled 5f levels of uranium too high and the empty ones too low, so the real gap may be much wider than r²SCAN's, as it was by 1.5 to 2 eV in our tests of three dioxides.", "With spin–orbit coupling a gap in r²SCAN is usually too narrow, so it needn't be nearer the real one than the gap without."], "caution": "Some of these results are doubtful; see the notes after them.", "values": {"magnetic_order": "antiferromagnetic", "kind_of_order_is_decided_in_this_method": true, "net_moment_μB_per_formula_unit": 0.0, "site_moments_μB": {"U": [0.88, -0.88]}, "with_spin_orbit": {"sizes_of_spin_moments_μB": {"U": 0.82}}, "without_it_on_the_same_k_points": {"sizes_of_spin_moments_μB": {"U": 0.88}}, "list_of_orders": [{"order": "the ground state's order (spins opposed in all of the U–U pairs at 3.93 Å and all at 6.55 Å)", "energy_meV_per_magnetic_atom": -6.3}, {"order": "spins opposed in all of the U–U pairs at 3.93 Å and half at 6.55 Å", "energy_meV_per_magnetic_atom": -6.0}, {"order": "spins opposed in all of the U–U pairs at 3.93 Å and none at 6.55 Å", "energy_meV_per_magnetic_atom": -5.9}, {"order": "spins opposed in none of the U–U pairs at 3.93 Å and all at 6.55 Å", "energy_meV_per_magnetic_atom": -0.4}, {"order": "parallel spins", "energy_meV_per_magnetic_atom": 0}]}, "structure": {"cell": {"a": 7.381, "b": 7.855, "c": 10.816}, "sites": [["Tl", "4e", 0, 0.25, 0.5631], ["U", "4a", 0, 0, 0], ["Te", "4c", 0.25, 0.25, 0.25], ["O", "4e", 0, 0.25, 0.3092], ["O", "4e", 0, 0.25, 0.9323], ["O", "16j", 0.2071, 0.078, 0.1292]], "relaxed_in": "r²SCAN", "starting_structure": "a calculated one from the Alexandria database"}, "ground_state": {"method": "r²SCAN", "program": "dft", "energy_above_hull_meV_per_atom": 31}, "notes_on_the_results": {"notes": ["By their coarse meshes of k-points, the list's energies can be several meV off.", "Spins are opposed in all of the U–U pairs at 3.93 Å. The spins form alternating (011) layers, 3.2 Å apart.", "This is the lowest state found from 14 collinear starts. The list's distances and energies, per U, are from rougher runs with fewer k-points, on one structure close to the final one. With the two compared states relaxed and with the full k-points, this state lies 6.3 meV per U below parallel spins. The list leaves out further states, from −0.3 up."]}}